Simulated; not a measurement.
{"property": "segregation of a dopant, solute or vacancy to a planar fault", "host": "Ir", "host_structure": "fcc", "fault": "intrinsic stacking fault on (1 1 1)", "guest": "Bi on a site of Ir", "series": ["Guests on sites of Ir at the intrinsic stacking fault on (1 1 1) in fcc Ir"], "definition": "A segregation energy is that of the cell with the guest at a site, less that with it at the reference, 12.2 Å from the fault's middle. A negative one means that the fault binds the guest.", "method": "r²SCAN, with plane waves and PAW, in a fixed periodic cell of 132 sites, in which the faults lie 24 Å apart and the guest 9.4 Å from its images. The learned potential PET-MAD, which knows no charge, relaxed 15 starts, with the guest or its neighbours pushed off each site. r²SCAN relaxed every atom, from each ideal site, keeping each start's symmetry. The plane waves faded out smoothly about a cutoff of 570 eV, with Gaussian smearing of 0.2 eV, and energies are taken to zero width. It was relaxed on 4×4×1 k-points, and its energy is on 7×7×2. The DFT code's search for lower electronic states ran on each final structure, on the coarser mesh, and included magnetic ones. PBEsol and RPBE repeated the main sites as single points on r²SCAN's structures, at 330 and 330 eV. The structures were scaled by 0.996 for PBEsol and 1.011 for RPBE, which brings the pure host to that functional's own volume. There is no spin–orbit coupling, and no vibration or temperature. Neighbours are listed out to 3.32 Å, or to 1.22 times the nearest one's distance if that is more.", "known_errors": "No segregation energy has been checked directly. The changes that they imply in an intrinsic fault's energy missed their check against four measured alloys of Cu and Ag, with 5 to 10% of solute: all fell, as measured, but the median error was 75% (8 mJ/m²), and the three of Cu fell too far. Wider or longer cells, or denser k-meshes, moved the energies of ten substitutional solutes in nonmagnetic elemental metals by 0.005 eV (5%) on average, and at most by 0.02. Larger cells weren't tried in compounds. A search with three times the starts and no symmetry changed one of 13 cases drawn at random, none of them an interstitial, by over 0.01 eV. That was Ni in TiN, by 0.06, which can leave its site in several directions. A metal's expansion is an estimate, corrected by the finer mesh's stress and a guessed stiffness, and can differ by 0.05 Å from its relaxed structure's.", "segregation_energy_on_the_site_nearest_the_fault's_middle_eV": {"r2SCAN": -0.333, "PBEsol": -0.311, "RPBE": -0.308}, "agreement": "The methods agree on the sign. They span 0.025, or 8% of their mean size.", "sites": [{"height_ang": -1.12, "segregation_energy_eV": {"r2SCAN": -0.333, "PBEsol": -0.311, "RPBE": -0.308}, "r2SCAN": {"without_the_guest": {"stacking": "hexagonal", "neighbours_ang": "9 Ir at 2.718, 3 Ir at 2.741", "bader_charge_e": -0.02}, "neighbours_ang": "9 Ir at 2.792, 3 Ir at 2.813", "move_off_the_site_ang": 0.04, "bader_charge_e": 0.93, "segregation_on_the_coarser_mesh_eV": -0.29}}, {"height_ang": -3.34, "segregation_energy_eV": {"r2SCAN": -0.07, "PBEsol": -0.057, "RPBE": -0.06}, "r2SCAN": {"without_the_guest": {"stacking": "cubic", "neighbours_ang": "6 Ir at 2.715, 6 Ir at 2.719", "bader_charge_e": 0.02}, "neighbours_ang": "6 Ir at 2.778, 3 Ir at 2.794, 3 Ir at 2.809", "move_off_the_site_ang": 0.02, "bader_charge_e": 0.96, "segregation_on_the_coarser_mesh_eV": -0.015}}, {"height_ang": -5.55, "segregation_energy_eV": {"r2SCAN": 0.067}, "r2SCAN": {"without_the_guest": {"stacking": "cubic", "neighbours_ang": "3 Ir at 2.713, 9 Ir at 2.720", "bader_charge_e": 0.0}, "neighbours_ang": "6 Ir at 2.780, 6 Ir at 2.799", "move_off_the_site_ang": 0.01, "bader_charge_e": 0.93, "segregation_on_the_coarser_mesh_eV": 0.099}}, {"height_ang": -10.0, "segregation_energy_eV": {"r2SCAN": -0.001}, "r2SCAN": {"without_the_guest": {"stacking": "cubic", "neighbours_ang": "12 Ir at 2.719", "bader_charge_e": 0.0}, "neighbours_ang": "6 Ir at 2.780, 6 Ir at 2.799", "move_off_the_site_ang": 0.0, "bader_charge_e": 0.94, "segregation_on_the_coarser_mesh_eV": 0.006}}, {"height_ang": -12.22, "role": "the reference", "stands_at_eV": 0.0, "r2SCAN": {"without_the_guest": {"stacking": "cubic", "neighbours_ang": "12 Ir at 2.719", "bader_charge_e": 0.0}, "neighbours_ang": "6 Ir at 2.780, 6 Ir at 2.799", "move_off_the_site_ang": 0.0, "bader_charge_e": 0.94}}], "change_in_the_fault's_energy_for_each_percent_of_those_sites_mJ_per_m2": {"about": "It's an estimate for dilute guests spread at random, with no segregation. One part sums the energies on the 6 atomic planes of Ir nearest the fault, and is uncertain by about 0.8, from the reference alone. The other is from the clean fault's energies in the DFT code under biaxial strains of ±2%, as each per cent changes the lattice by +0.197%, taken as alike along all axes.", "r2SCAN": -20.0, "its_parts": {"from_the_sites": -16.8, "from_the_lattice": -3.3}}, "relaxation_volume_at_the_reference_from_the_cell's_pressure_r2SCAN_ang3": 8.4, "clean_fault_r2SCAN": {"energy_mJ_per_m2": 437, "expansion_along_the_normal_ang": 0.01, "volume_for_each_site_ang3": 14.22}, "perfect_crystal_r2SCAN": {"space_group": "Fm-3m (225)", "unstrained_cell_to_which_the_indices_refer": {"a_ang": 3.845, "b_ang": 3.845, "c_ang": 3.845, "alpha": 90.0, "beta": 90.0, "gamma": 90.0}, "bulk_modulus_at_fixed_shape_and_sites_GPa": 377}, "structures_r2SCAN": {"about": "The atoms are those nearest the guest, in Å from it, with z along the fault's normal.", "cell_ang": [[8.157, -4.709, 0.0], [0.0, 9.419, 0.0], [0.0, 0.0, 24.431]], "at_a_height_of_-1.12_ang": ["Bi 0.000 0.000 0.000", "Ir 1.389 2.421 -0.040", "Ir 2.791 -0.008 -0.040", "Ir -1.402 -2.413 -0.040", "Ir 1.402 -2.413 -0.040", "Ir -2.791 -0.008 -0.040", "Ir -1.389 2.421 -0.040", "Ir 1.418 0.819 2.265", "Ir 0.000 -1.638 2.265", "Ir -1.418 0.819 2.265", "Ir 1.391 0.803 -2.309", "Ir 0.000 -1.607 -2.309", "Ir -1.391 0.803 -2.309", "Ir -2.706 -1.562 2.218", "Ir 2.706 -1.562 2.218", "Ir 0.000 3.125 2.218", "Ir -2.710 -1.565 -2.259", "Ir 2.710 -1.565 -2.259", "Ir 0.000 3.129 -2.259", "Ir 0.000 0.000 4.433", "Ir 4.070 2.350 -0.040", "Ir 0.000 -4.700 -0.040", "Ir -4.070 2.350 -0.040", "Ir 1.367 -3.928 2.227", "Ir -2.719 3.148 2.227", "Ir 1.358 -3.930 -2.273", "Ir -2.725 3.141 -2.273", "Ir -1.361 -0.786 -4.482", "Ir 0.000 1.572 -4.482", "Ir 1.361 -0.786 -4.482"], "at_the_reference": ["Bi 0.000 0.000 0.000", "Ir 1.390 2.408 0.000", "Ir 2.780 0.000 0.000", "Ir -1.390 -2.408 0.000", "Ir 1.390 -2.408 0.000", "Ir -2.780 0.000 0.000", "Ir -1.390 2.408 0.000", "Ir 1.394 0.805 -2.290", "Ir -1.394 -0.805 2.290", "Ir 1.394 -0.805 2.290", "Ir 0.000 -1.609 -2.290", "Ir 0.000 1.609 2.290", "Ir -1.394 0.805 -2.290", "Ir 2.713 1.566 2.224", "Ir -2.713 -1.566 -2.224", "Ir 0.000 -3.132 2.224", "Ir 2.713 -1.566 -2.224", "Ir -2.713 1.566 2.224", "Ir 0.000 3.132 -2.224", "Ir 4.078 2.355 0.000", "Ir 0.000 4.709 0.000", "Ir 4.078 -2.355 0.000", "Ir 2.724 -3.143 2.234", "Ir 1.360 -3.931 -2.234", "Ir -1.360 3.931 2.234", "Ir -2.724 3.143 -2.234", "Ir 1.362 0.787 4.461", "Ir -1.362 -0.787 -4.461", "Ir 0.000 -1.573 4.461", "Ir 1.362 -0.787 -4.461"]}, "run_times": ["r²SCAN relaxation of the perfect crystal, in the DFT code (1 atoms): 14 s on 8 vCPUs (AMD EPYC).", "r²SCAN relaxation of a fault, with single points of it and of the perfect crystal, in the DFT code, in which at least one calculation stopped for want of memory (11 atoms): 489 s on 16 vCPUs (AMD EPYC).", "a search of a guest's sites and forms on the learned potential PET-MAD (132 atoms): 70 s on 16 vCPUs (AMD EPYC).", "r²SCAN runs of the wide cell without a guest, in the DFT code, 2 runs (132 atoms): 134 to 470 s each on 16 vCPUs (AMD EPYC).", "r²SCAN relaxation and single point of a guest at one site, in the DFT code, 5 runs (132 atoms): 2,551 to 3,763 s each on 16 vCPUs (AMD EPYC, Intel Xeon).", "PBEsol search for the perfect crystal's volume, in the DFT code (1 atoms): 5 s on 8 vCPUs (AMD EPYC).", "PBEsol single points on r²SCAN's structures, in the DFT code, 3 runs (132 atoms): 529 to 910 s each on 16 vCPUs (AMD EPYC, Intel Xeon).", "RPBE search for the perfect crystal's volume, in the DFT code (1 atoms): 4 s on 8 vCPUs (AMD EPYC).", "RPBE single points on r²SCAN's structures, in the DFT code, 3 runs (132 atoms): 399 to 1,396 s each on 16 vCPUs (AMD EPYC, Intel Xeon)."]}